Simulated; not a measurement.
{"material": "amorphous SiO₂/largely crystalline HfO₂ with an oxide layer of 50% Ca and 50% Sr", "family": "dipole layers between amorphous silica and largely crystalline hafnia", "design": {"dopant": "Sr", "codopant": "Ca", "share": 50}, "added_cations_1e14_per_cm2": {"Ca": 3.63, "Sr": 3.63}, "method": "Learned potentials made this structure. NEP89 quenched the two films, and PET-MAD relaxed them, and then, with every mass set to 25 u, melted the middle of the stack at 5000 K, held it at 3200 K for 4.5 ps, cooled it to 1400 K in 9 ps and then to 100 K, and relaxed it. r²SCAN at 500 eV (PAW, Γ point, dipole correction) then relaxed it for up to 12 steps, towards 0.12 eV/Å. Atoms tagged 0 stayed where the potentials put them, and those tagged 2 moved as one body. The undoped stacks' and crystalline oxides' values were calculated beforehand in the DFT code, with the same PAW files. A threshold shift is the vacuum step of a blank, which is the same stack with a layer of HfO₂, less this stack's.", "check_against_measurements": "This method missed its check: for six elements, differences between mean shifts were 0.32 V off, where 0.25 was allowed and predicting no change gives 0.44. That supports a large change's direction, and not its size. The other quantities are unchecked. No measured shift was compared for Ca. Measured with Sr alone, in other stacks: the most negative of five caps of unknown dose (Kirsch et al., Applied Physics Letters, 2008), whose shifts were 0.25 to 0.6 V in size (Sivasubramani et al., VLSI Symposium 2007).", "limits": "There is no silicon channel, gate metal or fixed charge, and the layer was put at the interface by hand. The potentials have no explicit long-range electrostatics. PET-MAD's energies favour large dipoles more than r²SCAN's do, so it probably exaggerates differences between layers. The slab's free faces can set its gap. The melt's height is fixed by an assumed volume for each oxide, which the added thickness mostly repeats.", "note": "This is one small glass. Its step scatters from glass to glass by 0.6 to 1.2 V, depending on the layer, so only the mean of many is a prediction. A state's shares are as the DFT code divides it among the atoms, and another division would give other shares.", "zero_of_the_shifts": "The blank only adds HfO₂ to HfO₂, which should shift nothing, yet its vacuum step lies 0.26 ± 0.05 V from that of the stack with no layer, for an unknown cause. So the zero of these shifts is unsure by about that much, and those from the blank were mostly more negative than the measured ones.", "threshold_shift_of_all_cells_V": {"mean": -1.178, "standard_error": 0.075, "cells": 127, "mean_from_the_stack_with_no_layer": -0.917}, "r2SCAN": {"vacuum_step_hafnia_less_silica_eV": -0.804, "slab_gap_eV": 4.142, "highest_filled_state_shares": {"O": 0.94, "Si": 0.04, "Hf": 0.01, "Sr": 0.01, "Ca": 0.0}, "lowest_empty_state_shares": {"O": 0.4, "Si": 0.0, "Hf": 0.6, "Sr": 0.0, "Ca": 0.0}, "threshold_shift_V": -0.789, "largest_force_left_eV_per_angstrom": 0.107, "dopants": {"Ca": {"effective_coordination_number": 4.27, "oxygen_bond_angstrom": 2.295, "share_of_its_oxygens_on_Si": 0.87, "share_of_its_oxygens_on_Hf": 0.2}, "Sr": {"effective_coordination_number": 5.79, "oxygen_bond_angstrom": 2.523, "share_of_its_oxygens_on_Si": 0.48, "share_of_its_oxygens_on_Hf": 0.62}}, "Si_O_Si_bridges": 41, "oxygens_on_one_Si": 14, "O_O_bonds": 0}, "structure_from_the_learned_potentials": {"cell_angstrom": [10.5, 10.5, 29.0], "elements": "O O O Si O O Si O O Si Si Si O O Si Si O Si O Si O Si Si Si O O Si O Si O O O Si Si O O Si O O Si O O Si O O O O O O O O O O Si O Si Si O O Si O O O O O O O O Si O O O O O O O Hf Hf Hf Hf Hf Hf O Hf O Hf O O O O Hf O Hf O O O Hf O O Hf O O O O O O Hf Hf O O O O Hf Hf O O O O O O O O O O Hf O O O O O Hf Hf Hf Hf O Hf O Hf O O O O O Hf Sr Ca Sr Ca O O O Ca O O Ca O Sr Sr O O", "tags": "1001000010000011101111011111001000101000010000101111001100011000011101012112222121111112122211222211221111112121212121112122212122112222121212211111111111111111", "positions_angstrom": [[1.15, 8.474, 12.226], [1.394, 6.51, 7.599], [8.62, 4.161, 5.342], [10.305, 5.483, 10.329], [8.257, 10.079, 8.882], [5.277, 7.773, 5.814], [3.845, 8.242, 6.382], [9.301, 0.424, 6.78], [4.83, 7.505, 10.746], [4.896, 7.31, 9.092], [1.675, 0.043, 8.968], [8.517, 4.153, 8.47], [9.757, 8.275, 7.513], [2.667, 0.768, 7.931], [8.22, 9.649, 10.458], [7.028, 1.907, 11.167], [0.593, 0.519, 12.918], [6.628, 7.547, 6.668], [4.076, 5.825, 9.343], [1.439, 5.726, 15.535], [4.068, 2.405, 10.148], [1.246, 6.881, 12.539], [4.367, 3.67, 6.385], [7.075, 8.238, 14.868], [9.744, 9.899, 11.043], [10.423, 5.882, 16.25], [8.77, 3.456, 13.09], [0.84, 4.316, 10.187], [2.022, 5.938, 6.217], [6.277, 7.185, 8.234], [7.734, 8.214, 10.81], [3.202, 4.806, 6.25], [3.911, 0.792, 6.92], [8.727, 9.536, 7.431], [6.567, 2.45, 9.699], [3.847, 7.892, 7.986], [0.713, 9.958, 11.734], [3.892, 2.138, 5.962], [4.679, 3.568, 7.974], [0.535, 7.675, 8.32], [0.061, 2.708, 6.511], [10.354, 3.444, 13.13], [7.195, 4.681, 6.012], [7.486, 8.92, 6.6], [1.434, 8.998, 8.564], [0.747, 5.16, 5.5], [8.667, 8.349, 14.365], [3.81, 9.864, 6.139], [0.029, 6.96, 9.653], [7.251, 0.303, 11.205], [6.327, 7.32, 13.759], [3.162, 2.532, 12.638], [7.202, 4.192, 7.55], [10.064, 4.243, 6.162], [10.419, 6.113, 11.925], [3.941, 6.044, 10.94], [5.148, 2.332, 8.902], [7.341, 6.294, 5.951], [0.371, 0.977, 8.766], [4.306, 3.001, 11.658], [1.815, 0.068, 10.606], [2.702, 7.331, 5.627], [9.688, 4.899, 7.613], [8.979, 2.593, 8.586], [5.714, 4.137, 5.534], [4.582, 4.683, 11.693], [5.758, 2.332, 12.172], [8.74, 4.961, 9.908], [9.943, 1.676, 7.635], [2.617, 6.346, 11.818], [5.21, 1.019, 7.916], [6.628, 9.816, 14.913], [10.013, 0.843, 23.658], [1.158, 1.902, 17.67], [9.98, 1.954, 19.561], [1.264, 3.236, 21.642], [3.016, 4.653, 22.123], [1.264, 1.99, 23.23], [8.27, 7.235, 23.233], [9.866, 5.541, 18.208], [6.516, 4.654, 22.123], [8.151, 2.984, 19.471], [8.162, 4.312, 17.789], [8.449, 8.439, 19.471], [8.745, 9.478, 17.827], [2.835, 0.542, 17.706], [1.261, 6.735, 14.161], [8.275, 8.484, 21.651], [8.354, 1.832, 17.554], [1.266, 5.764, 21.843], [10.017, 9.899, 22.136], [1.267, 8.485, 21.65], [1.299, 3.059, 19.412], [10.412, 7.33, 18.901], [10.02, 8.532, 23.612], [3.015, 8.533, 23.606], [8.265, 1.988, 23.228], [3.013, 3.286, 23.598], [8.032, 6.646, 18.692], [6.525, 5.904, 17.523], [10.014, 3.284, 23.603], [4.764, 0.515, 21.839], [10.045, 9.67, 20.061], [6.552, 9.21, 19.808], [2.966, 9.778, 20.053], [4.79, 4.471, 17.931], [4.587, 8.552, 19.474], [3.165, 5.702, 18.258], [4.767, 5.768, 21.835], [1.288, 4.67, 18.207], [6.513, 3.285, 23.594], [2.806, 7.267, 19.475], [3.013, 9.902, 22.132], [7.456, 3.036, 16.123], [3.02, 6.091, 23.651], [6.571, 4.405, 20.028], [8.267, 0.511, 21.844], [9.913, 4.458, 19.947], [8.264, 2.491, 14.369], [3.223, 2.019, 19.112], [3.015, 0.845, 23.654], [2.03, 4.325, 15.193], [1.263, 0.513, 21.845], [4.762, 3.241, 21.64], [6.515, 9.902, 22.131], [10.077, 0.4, 15.844], [6.517, 6.091, 23.65], [6.531, 4.794, 15.829], [8.271, 3.236, 21.642], [8.268, 5.764, 21.839], [9.996, 0.655, 17.825], [4.892, 3.21, 19.524], [4.764, 1.991, 23.224], [4.768, 7.237, 23.229], [10.016, 6.089, 23.655], [10.017, 4.651, 22.128], [5.919, 1.958, 16.067], [1.267, 7.236, 23.234], [3.064, 4.436, 20.007], [6.518, 8.533, 23.603], [5.002, 6.928, 18.37], [4.766, 8.49, 21.647], [6.513, 0.844, 23.652], [1.297, 8.62, 19.584], [4.82, 0.859, 14.283], [8.841, 0.19, 13.988], [6.574, 0.017, 17.393], [1.037, 2.546, 11.457], [6.895, 7.523, 16.343], [8.381, 2.539, 11.74], [7.859, 4.777, 13.08], [5.786, 5.242, 13.826], [3.057, 0.797, 15.829], [2.411, 6.567, 16.574], [8.248, 6.95, 12.482], [4.394, 9.759, 17.925], [0.01, 8.424, 15.986], [1.235, 2.155, 14.88], [1.243, 9.737, 17.877], [6.413, 1.92, 19.324]]}, "structure_after_r2SCAN": {"cell_angstrom": [10.5, 10.5, 29.0], "elements": "O O O Si O O Si O O Si Si Si O O Si Si O Si O Si O Si Si Si O O Si O Si O O O Si Si O O Si O O Si O O Si O O O O O O O O O O Si O Si Si O O Si O O O O O O O O Si O O O O O O O Hf Hf Hf Hf Hf Hf O Hf O Hf O O O O Hf O Hf O O O Hf O O Hf O O O O O O Hf Hf O O O O Hf Hf O O O O O O O O O O Hf O O O O O Hf Hf Hf Hf O Hf O Hf O O O O O Hf Sr Ca Sr Ca O O O Ca O O Ca O Sr Sr O O", "tags": "1001000010000011101111011111001000101000010000101111001100011000011101012112222121111112122211222211221111112121212121112122212122112222121212211111111111111111", "positions_angstrom": [[1.175, 8.484, 12.149], [1.394, 6.51, 7.599], [8.62, 4.161, 5.342], [10.31, 5.472, 10.302], [8.257, 10.079, 8.882], [5.277, 7.773, 5.814], [3.845, 8.242, 6.382], [9.301, 0.424, 6.78], [4.806, 7.507, 10.735], [4.896, 7.31, 9.092], [1.675, 0.043, 8.968], [8.517, 4.153, 8.47], [9.757, 8.275, 7.513], [2.667, 0.768, 7.931], [8.204, 9.644, 10.45], [7.042, 1.907, 11.134], [0.595, 0.54, 12.865], [6.628, 7.547, 6.668], [4.11, 5.809, 9.306], [1.53, 5.746, 15.405], [4.069, 2.39, 10.14], [1.256, 6.891, 12.455], [4.367, 3.67, 6.385], [7.133, 8.234, 14.768], [9.729, 9.88, 11.032], [10.503, 5.869, 16.081], [8.819, 3.465, 12.988], [0.851, 4.318, 10.116], [2.022, 5.938, 6.217], [6.277, 7.185, 8.234], [7.689, 8.214, 10.758], [3.202, 4.806, 6.25], [3.911, 0.792, 6.92], [8.727, 9.536, 7.431], [6.573, 2.46, 9.674], [3.847, 7.892, 7.986], [0.706, 9.967, 11.701], [3.892, 2.138, 5.962], [4.679, 3.568, 7.974], [0.535, 7.675, 8.32], [0.061, 2.708, 6.511], [10.404, 3.493, 13.003], [7.195, 4.681, 6.012], [7.486, 8.92, 6.6], [1.434, 8.998, 8.564], [0.747, 5.16, 5.5], [8.72, 8.34, 14.256], [3.81, 9.864, 6.139], [0.014, 6.956, 9.638], [7.236, 0.303, 11.185], [6.375, 7.305, 13.675], [3.175, 2.524, 12.609], [7.202, 4.192, 7.55], [10.064, 4.243, 6.162], [10.428, 6.109, 11.884], [3.946, 6.032, 10.896], [5.148, 2.332, 8.902], [7.341, 6.294, 5.951], [0.371, 0.977, 8.766], [4.32, 3.001, 11.642], [1.829, 0.078, 10.594], [2.702, 7.331, 5.627], [9.688, 4.899, 7.613], [8.979, 2.593, 8.586], [5.714, 4.137, 5.534], [4.582, 4.678, 11.653], [5.779, 2.348, 12.14], [8.74, 4.959, 9.903], [9.943, 1.676, 7.635], [2.593, 6.326, 11.707], [5.21, 1.019, 7.916], [6.691, 9.811, 14.791], [10.103, 0.901, 23.462], [1.232, 1.924, 17.518], [10.062, 2.008, 19.404], [1.354, 3.294, 21.446], [3.106, 4.712, 21.927], [1.354, 2.049, 23.033], [8.359, 7.294, 23.037], [9.951, 5.578, 18.041], [6.606, 4.713, 21.926], [8.24, 3.027, 19.301], [8.28, 4.335, 17.622], [8.537, 8.467, 19.286], [8.816, 9.491, 17.644], [2.913, 0.568, 17.562], [1.337, 6.776, 14.063], [8.365, 8.543, 21.454], [8.43, 1.85, 17.41], [1.355, 5.822, 21.646], [10.106, 9.958, 21.94], [1.357, 8.544, 21.453], [1.384, 3.105, 19.232], [10.5, 7.385, 18.682], [10.11, 8.59, 23.416], [3.105, 8.592, 23.41], [8.355, 2.047, 23.032], [3.103, 3.344, 23.402], [8.131, 6.663, 18.553], [6.609, 5.906, 17.419], [10.104, 3.343, 23.407], [4.854, 0.574, 21.643], [10.132, 9.733, 19.853], [6.641, 9.251, 19.606], [3.042, 9.843, 19.844], [4.864, 4.499, 17.74], [4.673, 8.596, 19.284], [3.26, 5.751, 18.103], [4.857, 5.826, 21.638], [1.381, 4.703, 18.031], [6.603, 3.343, 23.397], [2.89, 7.32, 19.3], [3.103, 9.96, 21.936], [7.518, 3.051, 15.992], [3.11, 6.149, 23.455], [6.654, 4.478, 19.814], [8.357, 0.57, 21.647], [10.016, 4.509, 19.771], [8.367, 2.499, 14.271], [3.312, 2.075, 18.937], [3.105, 0.904, 23.458], [2.164, 4.371, 15.037], [1.353, 0.572, 21.648], [4.852, 3.3, 21.443], [6.604, 9.961, 21.935], [10.139, 0.419, 15.719], [6.607, 6.15, 23.454], [6.624, 4.816, 15.713], [8.361, 3.294, 21.445], [8.358, 5.823, 21.643], [10.072, 0.67, 17.698], [4.972, 3.253, 19.34], [4.853, 2.049, 23.027], [4.858, 7.296, 23.033], [10.106, 6.148, 23.459], [10.106, 4.709, 21.931], [5.988, 1.967, 15.887], [1.357, 7.295, 23.038], [3.16, 4.493, 19.82], [6.608, 8.592, 23.407], [5.088, 6.948, 18.233], [4.856, 8.548, 21.451], [6.602, 0.903, 23.456], [1.383, 8.658, 19.394], [4.847, 0.79, 14.16], [8.869, 0.192, 13.909], [6.659, 0.038, 17.232], [1.084, 2.554, 11.39], [6.957, 7.542, 16.248], [8.413, 2.527, 11.66], [7.879, 4.762, 12.977], [5.804, 5.236, 13.76], [3.098, 0.812, 15.686], [2.481, 6.622, 16.431], [8.265, 6.938, 12.404], [4.481, 9.779, 17.727], [0.089, 8.443, 15.856], [1.285, 2.201, 14.798], [1.329, 9.76, 17.687], [6.494, 1.973, 19.157]]}, "run_times": ["melt and quench of 2 cells with the learned potential PET-MAD, 64 runs (160 atoms): 1,929 to 5,325 s each on 4 vCPUs (AMD EPYC, Intel Xeon).", "r²SCAN relaxation, 127 runs (160 atoms): 106 to 887 s each on 16 vCPUs (AMD EPYC, Intel Xeon).", "HSE06 single point, 4 runs (160 atoms): 398 to 723 s each on 16 vCPUs (AMD EPYC, Intel Xeon)."]}